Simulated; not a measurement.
{"molecule": "GaF(NH2)", "what": "The cross section and rate for the ionisation of amidofluorogallium by electrons, with its polarisability, in the gas", "formula": "H2FGaN", "ligands": {"NH2": "amido"}, "about": "Each species is calculated as one molecule in vacuum, in its lowest form found. Molecules are chosen to fill series, and some have never been made.", "series": ["The ions of MF(NH2), in the gas", "The ions of Ga(NH2)X, in the gas", "The ions of GaFX, in the gas", "The ions of GaFₙ(NH2), in the gas", "The ions of GaF₂₋ₙ(NH2)ₙ, in the gas", "The ions of GaF(NH2)ₙ, in the gas"], "method": {"structure": "The lowest form found of the neutral, a doublet, from starts that the learned potential OrbMol-v2 proposed. It was relaxed in ωB97X-D3(BJ), in PySCF.", "cross_section": "The binary-encounter-Bethe (BEB) model of Kim and Rudd (Phys. Rev. A 50, 3954), a formula with no fitted constant, on the binding and kinetic energies of Hartree–Fock orbitals from PySCF 2.15.1. Those are in def2-TZVP. The level with the largest share (99%) of the orbital that ωB97X-D3(BJ)'s ion lacks is moved to ωB97M-V's vertical ionisation energy, as is any that lies above that, and the others keep Hartree–Fock's energies, which are often too deep. The rates depend strongly on those levels, so they're rougher than the peak. It's the total over all the ions that a collision gives, but leaves out excitation followed by autoionisation. Orbitals of like energies are listed together. Atoms beyond Ne have that basis uncontracted, and SBKJC core potentials, after Huo and Kim (Chem. Phys. Lett. 319, 576). Ionisation from those cores is left out.", "on_G₀W₀'s_levels": "The same sum, on ωB97X-D3(BJ)'s orbitals in that basis, with their binding energies from PySCF's G₀W₀ (density-fitted, by analytic continuation), and with no level moved. Each estimates a band of the photoelectron spectrum, without spin–orbit coupling, though beyond about 20 eV a real band often breaks up into satellites. Levels that DFT puts deeper than 40 eV only keep DFT's energies, and are marked so. A level's make-up is Löwdin's, in the free atoms' orbitals. Each spin has levels of its own, which only roughly stand for the ion's multiplets.", "dipole_and_polarisability": "ωB97M-V without its VV10 term, in PySCF, with all electrons in x2c-TZVPPall and diffuse functions. The polarisability is the electronic part alone, from the dipole in small static fields."}, "checks_against_measurements": ["On 13 measured peak cross sections of main-group molecules (etchants, CO2 and halides of Si, Ga, Ge and Sn), BEB on Hartree–Fock's levels is off by a mean of 1.54 Å² (20.6%), and it misses the limits that were set beforehand (20% in values, 50% in their differences, and 85% of those with the right sign). Its mean signed error is -9.8%, and its largest is 3.71 Å². Its differences between related molecules are 38% off, and 10 of the 11 that are clearly not zero have the right sign. On those 13, BEB on G₀W₀'s levels is off by 22.7%, and misses the limits too. On 7 more (alcohols, oxides of nitrogen and C2H2), which are too few to judge, the two are off by 12.5% and 20.6%, or 16.1% and 19.5% with a rough value for SiMe4.", "The rates, and the cross sections away from the peak, aren't checked.", "On 240 measured photoelectron bands up to 20 eV, of 50 small closed-shell molecules with no metal (matched in order), G₀W₀ is off by a mean of 0.24 eV (1.6%) and at most 1.0 eV, which passes the limit of 3% that was set beforehand. On 58 measured first bands of closed shells, many with heavy atoms, G₀W₀ is off by a mean of 0.15 eV (1.3%) and at most 0.5 eV, which passes the limit of 3% that was set beforehand. Radicals' aren't checked.", "On 16 measured polarisabilities (of hydrides, halides, three metallocenes and OsO4), ωB97M-V is off by a mean of 0.31 Å³ (3.6%), which passes the limit of 6% that was set beforehand, as do its trends. It had no case like this one, so this counts as unchecked."], "vertical_ionisation_energy_eV": {"ωB97M-V": 9.13, "PBE0-D3(BJ)": 9.15, "r²SCAN-D4": 9.21, "B2GP-PLYP-D3(BJ)": 9.09, "CCSD(T)": 9.09}, "Hartree–Fock_orbitals_[binding_eV,kinetic_eV,electrons]": [[9.6, 31.5, 1, "moved to the ionisation energy"], [11.1, 41.0, 1], [11.4, 41.0, 1], [14.6, 57.7, 1], [15.4, 67.9, 1], [15.8, 81.7, 3], [16.2, 74.5, 1], [17.1, 62.3, 1], [17.8, 41.8, 2], [18.1, 57.1, 1], [29.9, 88.7, 1], [30.2, 101.1, 1], [32.5, 350.6, 8], [32.9, 304.8, 2], [40.9, 107.4, 2], [123.7, 166.7, 6], [179.6, 88.6, 2], [423.0, 601.9, 2], [713.5, 1013.4, 2]], "BEB_cross_section_Å²": {"10 eV": 0.0724, "12 eV": 0.304, "15 eV": 0.792, "20 eV": 1.89, "30 eV": 3.7, "50 eV": 5.44, "70 eV": 6.04, "100 eV": 6.17, "200 eV": 5.37, "500 eV": 3.52, "1000 eV": 2.26}, "its_peak": {"eV": 92, "Å²": 6.18}, "BEB_rate_coefficient_for_Maxwellian_electrons_m³_per_s": {"kT = 2 eV": {"value": 1.5e-16, "with_the_methods'_highest_and_lowest_ionisation_energies": [1.5e-16, 1.6e-16]}, "kT = 3 eV": {"value": 1.2e-15, "with_the_methods'_highest_and_lowest_ionisation_energies": [1.1e-15, 1.2e-15]}, "kT = 5 eV": {"value": 7.2e-15, "with_the_methods'_highest_and_lowest_ionisation_energies": [7.1e-15, 7.2e-15]}, "kT = 10 eV": {"value": 3.8e-14, "with_the_methods'_highest_and_lowest_ionisation_energies": [3.8e-14, 3.8e-14]}}, "on_G₀W₀'s_levels": {"G₀W₀_levels_[binding_eV,kinetic_eV,electrons,make-up]": [[9.1, 38.6, 1, "42% Ga 4s, 27% Ga 4p"], [10.3, 43.6, 1, "87% N 2p"], [10.6, 43.8, 1, "85% N 2p"], [13.6, 83.7, 2, "81% F 2p"], [13.8, 73.3, 1, "65% F 2p, 22% N 2p"], [13.8, 82.6, 2, "94% F 2p"], [14.4, 73.6, 1, "59% F 2p, 28% N 2p"], [15.7, 54.3, 1, "36% F 2p, 32% N 2p"], [16.3, 51.1, 1, "33% N 2p, 30% F 2p"], [16.9, 39.4, 2, "62% N 2p, 30% H 1s"], [26.1, 264.4, 2, "68% Ga 3d"], [27.0, 351.7, 8, "99% Ga 3d"], [27.4, 135.9, 2, "45% N 2s, 31% Ga 3d"], [34.9, 107.7, 2, "88% F 2s"], [105.6, 165.5, 6, "100% Ga 3p", "DFT's"], [156.4, 87.9, 2, "100% Ga 3s", "DFT's"], [391.9, 601.4, 2, "100% N 1s", "DFT's"], [672.1, 1012.9, 2, "100% F 1s", "DFT's"]], "BEB_cross_section_Å²": {"10 eV": 0.0654, "12 eV": 0.371, "15 eV": 0.976, "20 eV": 2.33, "30 eV": 4.33, "50 eV": 6.26, "70 eV": 6.89, "100 eV": 7.0, "200 eV": 6.1, "500 eV": 4.0, "1000 eV": 2.58}, "its_peak": {"eV": 90, "Å²": 7.02}, "BEB_rate_coefficient_for_Maxwellian_electrons_m³_per_s": {"kT = 2 eV": 1.8e-16, "kT = 3 eV": 1.4e-15, "kT = 5 eV": 8.7e-15, "kT = 10 eV": 4.5e-14}, "agreement": "Its first level, at 9.11 eV, is within 1% of ωB97M-V's vertical ionisation energy. Its peak is 14% above that on Hartree–Fock's levels, and its rate at kT = 3 eV is 21% above theirs."}, "in_ωB97M-V": {"dipole_moment_D": 2.83, "mean_polarisability_Å³": 6.22}, "atoms_in_ωB97X-D3(BJ)_Å": "Ga 0.000 0.000 0.000; F -0.813 -0.907 -1.289; N -1.138 0.699 1.255; H -2.050 0.278 1.362; H -0.791 1.063 2.128", "run_times": ["ωB97X-D3(BJ) relaxations of a neutral species, with its vibrations, and its single points in four functionals and with spin–orbit coupling, and its ions at that structure, its Hartree–Fock orbitals and its dipole in small fields, in PySCF (5 atoms): 222 s on 4 vCPUs (AMD EPYC).", "ωB97X-D3(BJ) single points of a neutral and its cation, with the neutral's Hartree–Fock orbitals and G0W0 levels, in PySCF (5 atoms): 35 s on 4 vCPUs (AMD EPYC)."]}